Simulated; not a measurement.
{"formula": "HfNiB3", "space_group": "Cmcm", "property": "Bader charges", "method": {"name": "r²SCAN, with Bader's analysis of the density", "program": "our DFT code", "known_error": "In our tests on over 100 crystals, our DFT code's and VASP's mean charges of an element differed by 0.01 e in the median, and by about 0.3 e at most, in perchlorates, where our DFT code's match a calculation with all the electrons."}, "notes": ["Sites are numbered by element in the order of the structure's list, and are given only where an element's atoms differ by 0.05 e or more.", "A Bader charge is not an oxidation state: in a salt it's usually smaller, and in an alloy it also counts how the atoms share the space.", "Our own script averages the atoms' charges, and gives any maximum of the density on a bond between two like atoms of a non-metal or metalloid to those atoms.", "Electrons between the atoms, as in an electride, count as an atom's unless the density has a maximum there.", "The values leave out spin–orbit coupling."], "caution": "The crystal's structure or ground state is in some doubt; see the notes after the results.", "structure": {"cell": {"a": 3.347, "b": 17.904, "c": 3.09}, "sites": [["Hf", "4c", 0, 0.0778, 0.25], ["Ni", "4c", 0, 0.7922, 0.25], ["B", "4c", 0, 0.3705, 0.25], ["B", "4c", 0, 0.475, 0.25], ["B", "4c", 0, 0.6787, 0.25]], "relaxed_in": "r²SCAN", "starting_structure": "a calculated one from the Alexandria database"}, "values": {"mean_charges_e": {"Hf": 1.74, "Ni": 0.21, "B": -0.65}, "charges_of_unlike_sites_e": {"B1": -0.68, "B2": -0.88, "B3": -0.39}, "mean_basin_volumes_Å3": {"Hf": 10.8, "Ni": 10.3, "B": 8.4}}, "ground_state": {"method": "r²SCAN", "program": "our DFT code", "energy_above_hull_meV_per_atom": 97, "magnetic_order": "antiferromagnetic", "kind_of_order_is_decided_in_this_method": false}, "notes_on_the_results": {"notes": ["The remaining notes are on the crystal's structure and ground state.", "The magnetic order is undecided, since the lowest states are too close to rank with confidence. DFT often gives a metal weak moments that the real one lacks, so this one's may not be real."]}, "run_times": {"this_property": ["Our DFT code, r²SCAN single point with Bader charges (20 atoms, 480 k-points, spin-polarised): 52 s on 16 vCPUs (AMD EPYC)."]}}